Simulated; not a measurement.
{"formula": "NbRhPt3", "space_group": "Cmcm", "property": "relaxed structure and formation energy", "method": {"name": "r²SCAN", "program": "our DFT code", "known_error": "On alloys and other crystals with few anions or none in our tests, it missed measured formation enthalpies by 0.05 eV per atom and volumes by 1.5% on average. Its competing phases and elements may have used any of our builds. Put on one zero, their energies agreed within 0.13 meV per atom in nine of ten, but about one magnetic run in fifty ended in another state."}, "notes": ["A learned potential took the relaxation's first steps, and DFT finished it. No distortion of lower symmetry was looked for, except any that an order of spins or orbitals brings, so the crystal may be unstable against one.", "The values with spin–orbit coupling rest on a further run, with no atom moved. All the others leave it out. In our tests on six compounds, our DFT code and VASP differed by 0.01 eV per atom on average in the coupling's effect on the formation energy.", "The hull is built from a list of measured and predicted phases of these elements, in the same method. Most of those were relaxed by a learned potential and then loosely by DFT, which in a few left the potential's cell as it was.", "In our tests the cohesive energies of 22 transition metals missed by 0.4 eV per atom on average, and a compound carries its elements' errors in proportion.", "The states at the Fermi level are averaged over about 0.1 eV.", "A label such as Pt1 counts that element's sites, in the structure's order.", "The formation energy is relative to bcc Nb, fcc Rh and fcc Pt.", "Our list of phases has no other structure of this formula, so none was compared."], "values": {"formation_energy_eV_per_atom": -0.589, "energy_above_hull_meV_per_atom": 5, "cohesive_energy_eV_per_atom": 6.37, "band_gap_eV": 0.0, "states_at_fermi_level_per_eV_per_atom": 0.82, "unenhanced_sommerfeld_coefficient_mJ_per_K2_per_mol_of_atoms": 1.94, "density_g_per_cm3": 16.99, "volume_Å3_per_atom": 15.27, "magnetic_order": "none", "formation_energy_with_spin_orbit_eV_per_atom": -0.577, "band_gap_with_spin_orbit_eV": 0.0, "states_at_fermi_level_with_spin_orbit_per_eV_per_atom": 0.79, "dimensions_of_bonding": 3, "is_polar": false, "nearest_neighbours_Å": {"Rh–Pt": 2.69, "Nb–Pt": 2.74, "Pt–Pt": 2.76}, "neighbours": {"Nb": "8 Pt (2 at 2.74, 4 at 2.78 and 2 at 2.80 Å) and 4 Rh at 2.76 Å [cuboctahedron]", "Rh": "8 Pt at 2.69 to 2.85 Å and 4 Nb at 2.76 Å [cuboctahedron]", "Pt1": "2 Rh at 2.73 Å, 8 Pt (4 at 2.76, 2 at 2.82 and 2 at 2.89 Å) and 2 Nb at 2.80 Å [cuboctahedron]", "Pt2": "4 Pt at 2.76 Å, 4 Nb at 2.78 Å and 4 Rh (2 at 2.84 and 2 at 2.85 Å) [cuboctahedron]", "Pt3": "2 Rh at 2.69 Å, 2 Nb at 2.74 Å and 8 Pt (4 at 2.76, 2 at 2.89 and 2 at 2.93 Å) [cuboctahedron]"}, "shortest_distances_of_other_pairs_Å": {"Nb–Nb": 3.89, "Rh–Rh": 3.89}, "lowest_mixture_of_other_formulas": [{"formula": "NbRhPt4", "space_group": "Cmmm", "share_of_atoms": 0.6, "formation_energy_eV_per_atom": -0.533, "structure_is_by_analogy": true}, {"formula": "NbPt3", "space_group": "Pmmn", "share_of_atoms": 0.2, "formation_energy_eV_per_atom": -0.724, "structure_is_from": "the Materials Project"}, {"formula": "NbRh2Pt", "space_group": "P4/mmm", "share_of_atoms": 0.2, "formation_energy_eV_per_atom": -0.649, "structure_is_from": "OQMD"}], "energy_above_that_mixture_meV_per_atom": 5}, "structure": {"cell": {"a": 3.921, "b": 20.024, "c": 3.89}, "sites": [["Nb", "4c", 0, 0.1512, 0.25], ["Rh", "4c", 0, 0.3533, 0.25], ["Pt", "4c", 0, 0.551, 0.25], ["Pt", "4c", 0, 0.7498, 0.25], ["Pt", "4c", 0, 0.9452, 0.25]], "relaxed_in": "r²SCAN", "before_relaxation": {"source": "a calculated one from the Open Quantum Materials Database", "space_group": "Cmcm", "cell": {"a": 3.952, "b": 20.059, "c": 3.918}, "sites": [["Nb", "4c", 0, 0.151, 0.25], ["Rh", "4c", 0, 0.3532, 0.25], ["Pt", "4c", 0, 0.5509, 0.25], ["Pt", "4c", 0, 0.7497, 0.25], ["Pt", "4c", 0, 0.9455, 0.25]]}}, "notes_on_the_results": {"notes": ["No lower state came from starting with parallel or opposed spins."]}, "run_times": {"relaxation_and_ground_state": ["The learned potential PET-MAD, first guess at the structure, which DFT may not use (10 atoms): 12 s on 4 vCPUs (AMD EPYC).", "Our DFT code, r²SCAN single point, 18 runs (10 atoms): from 10 s (243 k-points, light settings) to 34 s (243 k-points, spin-polarised, light settings) on 4 vCPUs (AMD EPYC), summing to 6.6 min.", "Our DFT code, r²SCAN single point, 4 runs (20 atoms, spin-polarised, light settings): from 17 s (100 k-points) to 33 s (120 k-points) on 16 vCPUs (AMD EPYC), summing to 99 s.", "Our DFT code, r²SCAN relaxation (10 atoms, 240 k-points, 6 steps): 12 s on 16 vCPUs (AMD EPYC).", "Our DFT code, r²SCAN single point with band energies (10 atoms, 280 k-points, bands at 270 k-points): 14 s on 16 vCPUs (AMD EPYC).", "Our DFT code, r²SCAN single point with density of states (10 atoms, 140 k-points, 1,120-point k-mesh for the density of states): 12 s on 16 vCPUs (AMD EPYC).", "Our DFT code, r²SCAN+SOC single point with density of states (10 atoms, 140 k-points, 1,120-point k-mesh for the density of states): 36 s on 16 vCPUs (AMD EPYC).", "Together these used 73 vCPU-minutes."]}}